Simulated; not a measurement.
{"formula": "BaTbAgTe3", "space_group": "Cmcm", "property": "band gap under pressure", "method": {"name": "r²SCAN+rVV10, from cells of slightly less and more volume with the shape and atoms relaxed, at 0 K", "program": "our DFT code", "known_error": "In our tests of r²SCAN on nine mostly stiff crystals without moments, the gap's dE/d ln V was on average 1.0 eV from the measured one and its dE/dP 7 meV per GPa, though a soft crystal's error per GPa can be many times that; none of those tests used our PAW files with 4f in the core."}, "notes": ["With 4f held in the core, the band edges are those of the other electrons, and the real crystal may have a 4f level between them.", "The slopes leave out spin–orbit coupling, which can change them.", "The remaining notes are on the crystal's structure and ground state.", "Tb is calculated as trivalent, with its 4f electrons held in the core, so their moment and levels are left out. Its PAW file is pslibrary's, regenerated with an added f projector that was set by agreement with VASP.", "r²SCAN+rVV10 puts Cu's and Ag's filled d levels too high, so such a compound's gap is typically 0.6 to 1.1 eV too narrow, and can close.", "With spin–orbit coupling a gap in r²SCAN+rVV10 is usually too narrow, so it needn't be nearer the real one than the gap without.", "The ground state's values with spin–orbit coupling are our DFT code's without it, plus the changes that VASP finds in r²SCAN, since our DFT code can't add it with our PAW files that hold 4f electrons in the core."], "caution": "The crystal's structure or ground state is in some doubt; see the notes after the results.", "structure": {"cell": {"a": 4.503, "b": 14.973, "c": 11.418}, "sites": [["Ag", "4c", 0, 0.4686, 0.25], ["Ba", "4c", 0, 0.755, 0.25], ["Tb", "4a", 0, 0, 0], ["Te", "4c", 0, 0.0799, 0.25], ["Te", "8f", 0, 0.3606, 0.0515]], "relaxed_in": "r²SCAN+rVV10", "starting_structure": "a calculated one from the Open Quantum Materials Database"}, "values": {"gap_slope_with_pressure_meV_per_GPa": -55.1, "gap_slope_with_log_volume_eV": 2.24, "least_direct_gap_slope_with_log_volume_eV": 1.08, "hydrostatic_bulk_modulus_GPa": 40.6}, "ground_state": {"method": "r²SCAN+rVV10", "program": "our DFT code", "energy_above_hull_meV_per_atom": 0, "band_gap_eV": 0.97, "band_gap_with_spin_orbit_eV": 0.73, "magnetic_order_without_4f_moments": "none"}, "notes_on_the_results": {"notes": ["With 2% less and more volume (steps of 0.02 in ln V), and the shape and atoms relaxed, the pressure changes by +0.85 and −0.77 GPa, which is a bulk modulus of 40.6 GPa. Each 1% of volume changes a by 0.27%, b by 0.42% and c by 0.31%.", "The r²SCAN+rVV10 gap changes by −47 meV when squeezed and by +43 meV when stretched, so dE/d ln V is 2.24 eV and dE/dP is −55.1 meV per GPa.", "The least direct gap changes by −24 meV when squeezed and by +20 meV when stretched, so its dE/d ln V is 1.08 eV and its dE/dP is −26.6 meV per GPa.", "The remaining notes are on the crystal's structure and ground state.", "The ground state's band edges weren't searched for again with spin–orbit coupling, so its gap with that may be too wide."]}, "run_times": {"this_property": ["Our DFT code, r²SCAN+rVV10 relaxation in a fixed cell, 6 runs (12 atoms, 120 k-points): from 12 s (1 step) to 24 s (4 steps) on 16 vCPUs (AMD EPYC), summing to 2.0 min.", "Our DFT code, r²SCAN+rVV10 single point with band energies, 3 runs (12 atoms, bands at 54 k-points): from 10 s (24 k-points) to 13 s (81 k-points) on 16 vCPUs (AMD EPYC), summing to 35 s.", "Together these used 42 vCPU-minutes."]}}